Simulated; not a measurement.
{"formula": "Y4C2Te", "space_group": "R-3m", "property": "optical response and colour of a metal", "method": {"name": "r²SCAN+rVV10", "program": "dft", "known_error": "In our tests on 21 metals, its reflectance near 633 nm missed the measured one by 4 percentage points in the median, but by 19 to 28 in copper, TiN and AuAl₂, and in an earlier test by 38 in VN."}, "notes": ["The spectrum is that of independent particles, without local fields or spin–orbit coupling. The free electrons' damping isn't calculated, but taken as 0.1 eV. The transitions between bands are smeared by 0.1 eV, and their lifetimes, which would smooth peaks and dips, are left out.", "A reflectance is a flat surface's at normal incidence, and the colour is that of its mirror reflection in daylight. They and ε are means over polarisations. The film is free-standing and has that mean ε, and the sunlight is AM1.5G. The sphere is far smaller than the wavelength, and a value for a range is a mean over photon energy.", "These are the figures of the magnetic order that is given, and can change much with that order. The plasma energy and colour can be far off if the moments are false. Local fields would change ε most for light polarised perpendicular to its layers.", "The lowest plasmon is taken as the first energy at which ε₁ rises through zero with an ε₂ under 2, or under 5 if that zero is sharp. The strongest peak of energy loss can lie far higher. Over 8 eV ε₁ often grazes zero, so the plasmon can be many eV wide, and another zero could have counted. Its energy hasn't been tested against measurement."], "caution": "The crystal's structure or ground state is in some doubt; see the notes after the results.", "structure": {"cell": {"a": 3.742, "c": 39.645}, "sites": [["Y", "6c", 0, 0, 0.1215], ["Y", "6c", 0, 0, 0.2785], ["C", "6c", 0, 0, 0.4228], ["Te", "3a", 0, 0, 0]], "relaxed_in": "r²SCAN+rVV10", "starting_structure": "a calculated one from the Alexandria database"}, "values": {"unscreened_plasma_energy_of_free_electrons_eV": 2.07, "least_unscreened_plasma_energy_over_polarisations_eV": 0.94, "polarisation_of_plasmon_and_onset": "across c", "lowest_plasmon_eV": 15.47, "interband_onset_eV": null, "reflectance_percent": {"450 nm": 35, "550 nm": 34, "633 nm": 35, "650 nm": 35}, "permittivity_at_633_nm": {"ε1": 8.2, "ε2": 8.4}, "interband_ε2": {"0.5 eV": 15, "0.75 eV": 7.3, "1 eV": 4.5, "1.25 eV": 5.1, "1.5 eV": 5.4, "2 eV": 8.5, "3 eV": 7.1, "5 eV": 7.1}, "colour_CIELAB": {"L*": 65, "a*": 2, "b*": 0, "C*": 2}, "sunlight_absorbed_by_an_opaque_piece_percent": 66, "daylight_through_a_10_nm_film_percent": 44, "width_of_hyperbolic_range_eV": 0.0, "absorption_of_a_small_sphere_in_water_um2_per_um3": {"400 to 700 nm": 14, "700 to 1350 nm": 5.7}, "mean_interband_ε2_from_800_to_2500_nm": 6.4}, "ground_state": {"method": "r²SCAN+rVV10", "program": "dft", "energy_above_hull_meV_per_atom": 55, "magnetic_order": "ferromagnetic", "kind_of_order_is_decided_in_this_method": false}, "notes_on_the_results": {"notes": ["The free electrons' plasma energy is 2.07 eV (2.4 across c and 0.9 along c). The plasmon is given for light polarised across c, where the crystal conducts best. That polarisation's ε₁ first rises through zero at 0.91 eV, but with an ε₂ of 6.8 that is too damped to count as a plasmon. The lowest zero that is sharp, or has little loss, is the plasmon at 15.47 eV.", "Up to 8 eV, the mean ε₂ of the transitions between bands has local peaks of 9.7 at 2.6 eV and 8.8 at 5.9 eV. For light polarised across c, the ε₂ of the transitions between bands is already over 1 at 0.3 eV, the lowest energy that is looked at, so no onset is given. A clear window, in which it stays under 1 just above the plasmon, is looked for only where the plasmon lies under 5 eV.", "At 633 nm, depending on the polarisation, it reflects 34% across c and 37% along c, a contrast of 3 points.", "Between 0.5 and 5 eV, a small sphere of it in water absorbs with its most prominent peak at 0.88 eV, where its cross-section for each volume is 8.8 μm² per μm³ and ε is −0.87 + 7.3i for the polarisation that absorbs most. By 5 eV that cross-section has risen further, to 41. The sphere's plasmon needs ε₁ near −3.5 and a small ε₂.", "From 5.95 eV to 6.90 eV, ε₁ is negative for one polarisation and positive for another, and that is the widest of several such stretches. But to count as hyperbolic it has to be larger in size than ε₂ in both, and no such range is 0.05 eV wide. Within that stretch it comes nearest at 6.28 eV, where ε is 0.79 + 6.4i across c and −0.93 + 7.7i along c.", "The remaining notes are on the crystal's structure and ground state.", "DFT often gives a metal weak moments that the real one lacks, so this one's may not be real."]}, "run_times": {"this_property": ["r²SCAN+rVV10 single point with independent-particle optics (7 atoms, 675 k-points, 102 bands, k·p interpolation between the k-points, spin-polarised): 29 s on 16 vCPUs (Intel Xeon)."]}}